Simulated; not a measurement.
{"formula": "C3H8NaO6P", "space_group": "P2_1/c", "property": "orbital make-up of the electronic states", "method": {"name": "r²SCAN+rVV10, with Löwdin's projections of the states", "program": "our DFT code", "known_error": "In our tests on 61 crystals, our DFT code and VASP agreed within 0.05 eV on a centre and 1 point on a share nine times in ten, but another choice of orbitals often changes a share by 10 to 60% of itself, and typically moves a centre by 0.1 eV, or by 0.3 for an early metal's d and 0.7 for a metal's p."}, "notes": ["Our DFT code projects the states on free atoms' orbitals, made orthogonal by Löwdin's method, and our own script averages over energy, so counts and shares are approximate.", "A shell's centre is the mean energy of the middle 80% of its filled states, over all its element's atoms, and its marks are the means around their 10% and 90% points. Its count includes its share of the bonds, so a formally empty shell has one too.", "Energies are from the valence-band top, and states are counted down to −12 eV. A shell may have gaps between its marks, so its centre is a mean and needn't be a level. Weight in a distant band can pull a mark far out, and the centre too.", "The shares of the highest filled and the lowest empty state are means over any states that are degenerate with them. Those within 0.3 eV can differ, since a flatter band nearby can outweigh that state.", "The rest of the states lies in shells that aren't named, such as most elements' outer s, or in no orbital, as between the atoms. Most metals' empty p shells aren't projected on, so their neighbours' counts and shares take in part of that weight.", "The remaining notes are on the crystal's structure and ground state.", "The gap in r²SCAN+rVV10 is typically 20 to 30% too narrow, by our tests."], "caution": "Some of these results are doubtful; see the notes after them.", "values": {"filled_shells": {"H 1s": {"electrons_per_atom": 0.6, "centre_eV": -5.65, "lower_mark_eV": -10.4, "upper_mark_eV": -1.9}, "C 2p": {"electrons_per_atom": 2.6, "centre_eV": -5.18, "lower_mark_eV": -9.3, "upper_mark_eV": -1.8}, "P 3p": {"electrons_per_atom": 1.7, "centre_eV": -5.22, "lower_mark_eV": -8.4, "upper_mark_eV": -2.4}, "O 2p": {"electrons_per_atom": 4.9, "centre_eV": -3.4, "lower_mark_eV": -7.5, "upper_mark_eV": -1.1}}, "shares_within_0.3_eV_of_the_valence_band_top_percent": {"O 2p": 63, "C 2p": 19, "H 1s": 10, "P 3p": 3, "the rest": 6}, "shares_within_0.3_eV_of_the_conduction_band_bottom_percent": {"C 2p": 48, "O 2p": 35, "P 3p": 5, "H 1s": 2, "the rest": 11}, "shares_of_the_highest_filled_state_percent": {"O 2p": 63, "C 2p": 19, "H 1s": 8, "P 3p": 4, "the rest": 5}, "shares_of_the_lowest_empty_state_percent": {"C 2p": 48, "O 2p": 33, "P 3p": 4, "H 1s": 3, "the rest": 12}}, "structure": {"cell": {"a": 5.876, "b": 9.464, "c": 13.569, "beta": 113.46}, "sites": [["Na", "4e", 0.167, 0.0128, 0.141], ["H", "4e", 0.051, 0.0053, 0.5973], ["H", "4e", 0.0413, 0.0131, 0.2953], ["H", "4e", 0.1131, 0.2084, 0.7638], ["H", "4e", 0.264, 0.0315, 0.428], ["H", "4e", 0.2832, 0.1227, 0.952], ["H", "4e", 0.3305, 0.0187, 0.8752], ["H", "4e", 0.3736, 0.7256, 0.1402], ["H", "4e", 0.3891, 0.1274, 0.5814], ["C", "4e", 0.0994, 0.5268, 0.8769], ["C", "4e", 0.1508, 0.685, 0.8806], ["C", "4e", 0.1981, 0.7467, 0.9899], ["P", "4e", 0.432, 0.7238, 0.8521], ["O", "4e", 0.0498, 0.2383, 0.1956], ["O", "4e", 0.1022, 0.6432, 0.5004], ["O", "4e", 0.2213, 0.0969, 0.8764], ["O", "4e", 0.3551, 0.674, 0.0713], ["O", "4e", 0.3677, 0.6853, 0.7364], ["O", "4e", 0.4813, 0.1278, 0.111]], "relaxed_in": "r²SCAN+rVV10", "starting_structure": "a measured one from the Crystallography Open Database"}, "ground_state": {"method": "r²SCAN+rVV10", "program": "our DFT code", "energy_above_hull_meV_per_atom": 176, "magnetic_order": "none"}, "notes_on_the_results": {"notes": ["What a shell has below the lowest energy that is counted, as in the 2s bands of N, O and F, is left out, so its count can be short. That limit may run through a band here, so the marks and centres of H 1s may depend on it."]}, "run_times": {"this_property": ["Our DFT code, r²SCAN+rVV10 single point with density of states (76 atoms, 45 k-points, 300-point k-mesh for the density of states): 2.4 min on 16 vCPUs (AMD EPYC)."]}}